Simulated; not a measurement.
{"material": "amorphous Ge₂₇In₁₈Se₂₉Te₂₆", "family": "infrared chalcogenide glasses", "design": {"base": "Ge", "second": "In", "second_percent": 18, "third": "Te", "third_percent": 26, "fourth": "Se", "fourth_percent": 29}, "nominal_atomic_percent": {"Ge": 27.0, "In": 18.0, "Se": 29.0, "Te": 26.0}, "method": "One cell of this glass, which learned potentials quenched from the melt and DFT then relaxed. One cell's values scatter about the glass's. The melts were cooled under a load, which was chosen to bring six trial glasses near their measured densities. So fast a quench leaves more disorder than a real glass has, and the composition may really crystallise or unmix. VASP then calculated the cells in r²SCAN+rVV10 at one k-point, without spin. A cell counts as relaxed if no force is over 0.15 eV/Å. A learned potential proposes how the ions follow a strain or a field, and directions in which it slides are pinned. That can leave one cell's modulus a fifth too high. The moduli are Voigt's averages, an upper bound. Neighbours are counted within 0.4 Å of the sum of their covalent radii but not across four-membered rings, and their means are over the atoms. The mean bond length averages each kind of bond's median. The formation energy is from the elements' crystals and molecules, whose runs had their own cutoff and k-meshes, with no correction. The electrons' responses are plain r²SCAN's. The spectrum is of independent electrons on a finer mesh, with the empty bands raised by HSE06's shift. Tauc's line is fitted where α is 100,000 to 400,000 per cm. The index is at 1550 nm, from that spectrum alone. The index leaves out the defects' absorption, below the Tauc gap or under 0.25 eV in r²SCAN. A nearly gapless cell's index can be a fifth from the others'.", "check_against_measurements": {"summary": "Against measurements on chalcogenide films and glasses, this method's mean error, and its root-mean-square error in a change, were: density 3% low and 4% (32 cases, and 1 with no value); Young's modulus 14% low and 20% (32 cases); index 7% high and 11% (18 cases); dielectric constant κ 4% high and 24% (8 cases, and 2 with no value); Tauc gap 22% low and 29% (27 cases). Over amorphous materials of all sorts, they were 1% high and 2% for 50 bond lengths, and 1% high and 13% for 53 coordination numbers. Between like materials the Tauc gap did no better than predicting no change. There were too few cases to judge dielectric constant κ. No formation energy or thermal conductivity was compared.", "properties": {"density": {"bar": "met", "least_change_taken_as_resolved": "10%"}, "Young's modulus": {"bar": "missed, with an error in a change of 20%, against a bar of 13% and 44% for predicting no change", "least_change_taken_as_resolved": "22%"}, "refractive index": {"bar": "missed, with an error in a change of 11%, against a bar of 3.5% and 22% for predicting no change", "least_change_taken_as_resolved": "13%"}, "mean bond length": {"bar": "missed, with an error in a change of 2.7% among films, against a bar of 2% and 22% for predicting no change", "least_change_taken_as_resolved": "4%"}, "mean coordination number": {"bar": "missed, with an error in a change of 13% (15% among films), against a bar of 10% and 69% for predicting no change", "least_change_taken_as_resolved": "17%"}}, "failed": {"Tauc gap, between like materials": "an error in a change of 29%, against a bar of 9% and 24% for predicting no change"}}, "atoms_in_the_cell": {"Ge": 27, "In": 18, "Se": 29, "Te": 26}, "density_g_per_cm3": 5.347, "youngs_modulus_gpa": 28.878, "mean_coordination": 3.1, "mean_bond_length_angstrom": 2.699, "formation_energy_ev_per_atom": -0.218, "refractive_index": 3.507, "tauc_gap_ev": 0.959, "bulk_modulus_gpa": 22.537, "shear_modulus_gpa": 11.224, "hse06_gap_between_levels_at_gamma_ev": 1.107, "failures": ["It gave no response to a field. Its Born charges missed their sum rule by over 0.1 e an atom, as a stalled run's can, and it is left out."], "structure_from_the_learned_potential": {"cubic_cell_side_angstrom": 14.367, "positions_angstrom": {"Ge": [[0.289, 10.277, 11.233], [14.236, 10.211, 6.206], [12.673, 7.174, 5.934], [1.606, 11.633, 2.556], [6.061, 8.907, 8.834], [10.448, 4.977, 11.521], [2.66, 0.666, 0.441], [1.043, 12.6, 14.208], [9.584, 0.824, 0.824], [9.508, 5.097, 9.299], [8.43, 0.346, 7.004], [5.346, 12.614, 2.878], [1.658, 8.608, 14.289], [1.805, 2.573, 12.287], [5.598, 7.029, 2.017], [4.514, 6.534, 5.921], [5.152, 9.502, 0.673], [3.926, 5.001, 7.918], [1.148, 0.407, 7.344], [7.304, 10.332, 6.014], [2.585, 0.354, 4.01], [11.956, 3.055, 3.25], [11.814, 2.541, 13.132], [6.76, 12.861, 13.505], [13.832, 0.755, 12.274], [7.057, 5.427, 9.388], [1.816, 4.233, 8.995]], "In": [[8.541, 10.886, 1.758], [7.839, 12.36, 10.15], [11.626, 8.082, 10.532], [14.361, 2.582, 4.44], [3.597, 13.919, 10.998], [4.16, 6.325, 12.303], [8.978, 8.096, 4.555], [12.077, 10.251, 3.004], [0.243, 6.81, 2.53], [3.309, 4.121, 2.265], [11.347, 13.285, 6.753], [4.772, 12.25, 7.904], [12.924, 2.864, 8.815], [11.185, 11.818, 13.067], [9.214, 5.061, 1.857], [9.709, 1.43, 10.312], [8.444, 2.406, 4.044], [1.204, 8.368, 8.592]], "Se": [[0.499, 0.391, 2.973], [3.394, 8.855, 12.725], [2.023, 4.886, 11.414], [10.504, 7.017, 8.397], [13.943, 11.625, 4.279], [7.824, 13.47, 1.393], [1.167, 1.931, 9.371], [14.251, 7.745, 10.742], [12.711, 4.173, 11.413], [4.802, 5.274, 0.35], [14.213, 5.1, 8.053], [2.477, 1.922, 5.799], [1.088, 13.219, 11.671], [1.36, 4.907, 4.012], [3.768, 0.165, 8.465], [10.235, 3.134, 8.213], [6.215, 10.245, 3.061], [8.078, 7.335, 1.644], [10.884, 10.031, 0.619], [14.34, 10.256, 13.869], [9.108, 13.299, 12.274], [5.463, 3.684, 9.242], [9.335, 3.008, 12.433], [12.12, 9.424, 6.887], [7.474, 0.489, 9.335], [3.119, 12.394, 4.462], [12.274, 7.648, 3.396], [4.86, 9.897, 6.805], [13.086, 1.461, 6.474]], "Te": [[1.244, 3.016, 0.492], [6.771, 2.216, 6.146], [1.147, 11.22, 8.236], [5.556, 4.952, 3.995], [1.033, 7.909, 5.787], [10.212, 4.639, 4.555], [12.017, 10.889, 10.557], [2.336, 8.912, 2.48], [4.366, 1.59, 12.769], [8.741, 10.426, 8.436], [12.789, 13.678, 0.038], [0.33, 6.433, 14.17], [11.812, 4.354, 0.888], [9.856, 11.276, 4.281], [6.945, 6.849, 7.126], [7.632, 2.776, 1.36], [5.153, 11.503, 10.713], [7.379, 10.197, 13.559], [10.501, 7.121, 12.907], [3.681, 7.293, 9.324], [4.03, 11.981, 0.452], [10.669, 0.684, 3.365], [6.724, 12.95, 5.849], [6.867, 6.74, 11.597], [12.201, 0.207, 10.03], [4.418, 1.344, 2.444]]}}, "structure_relaxed_by_dft": {"cubic_cell_side_angstrom": 14.41, "positions_angstrom": {"Ge": [[0.38, 10.313, 11.284], [13.756, 10.747, 6.322], [12.745, 7.251, 5.821], [1.609, 11.623, 2.619], [6.198, 8.853, 8.884], [10.477, 4.949, 11.571], [2.868, 0.596, 0.513], [1.017, 12.652, 0.001], [9.551, 0.831, 0.822], [9.552, 5.089, 9.357], [8.464, 0.277, 6.984], [5.404, 12.652, 3.063], [1.642, 8.689, 14.364], [1.873, 2.531, 12.398], [5.638, 7.032, 1.924], [4.514, 6.523, 5.966], [5.062, 9.591, 0.785], [3.976, 4.932, 7.969], [1.459, 0.302, 7.569], [7.397, 10.432, 6.115], [2.593, 0.415, 4.089], [11.996, 3.084, 3.275], [11.873, 2.502, 13.149], [6.635, 12.942, 13.584], [13.902, 0.744, 12.252], [7.106, 5.388, 9.466], [1.847, 4.195, 9.055]], "In": [[8.48, 10.877, 1.68], [7.794, 12.392, 10.188], [11.744, 8.069, 10.533], [0.02, 2.658, 4.561], [3.628, 13.98, 11.066], [4.099, 6.402, 12.298], [9.298, 8.375, 4.812], [12.164, 10.141, 2.589], [0.33, 6.814, 2.534], [3.285, 4.137, 2.267], [11.745, 13.347, 6.757], [4.28, 11.957, 8.092], [12.925, 2.889, 8.787], [11.239, 11.858, 12.964], [9.27, 5.116, 1.726], [9.708, 1.345, 10.364], [8.466, 2.426, 4.027], [1.279, 8.427, 8.532]], "Se": [[0.52, 0.508, 3.04], [3.363, 8.947, 12.781], [1.977, 4.833, 11.486], [10.593, 6.973, 8.416], [13.844, 11.65, 3.861], [7.791, 13.522, 1.413], [1.1, 1.924, 9.469], [14.38, 7.764, 10.711], [12.741, 4.166, 11.399], [4.724, 5.247, 0.288], [14.345, 5.071, 7.994], [2.449, 1.968, 5.913], [1.159, 13.246, 11.834], [1.412, 4.969, 4.092], [3.879, 0.147, 8.48], [10.209, 3.107, 8.257], [6.176, 10.23, 3.124], [8.047, 7.337, 1.384], [10.783, 9.981, 0.35], [14.35, 10.364, 14.134], [9.137, 13.326, 12.273], [5.494, 3.658, 9.375], [9.371, 2.965, 12.483], [11.684, 9.347, 6.566], [7.464, 0.472, 9.326], [3.099, 12.5, 4.585], [12.315, 7.559, 3.206], [5.004, 9.776, 6.799], [12.949, 1.554, 6.445]], "Te": [[1.245, 2.938, 0.527], [6.832, 2.26, 6.171], [1.515, 11.261, 8.701], [5.623, 5.06, 3.948], [0.858, 8.453, 5.789], [10.203, 4.72, 4.437], [12.123, 10.884, 10.462], [2.43, 8.87, 2.499], [4.468, 1.605, 12.841], [8.78, 10.407, 8.55], [12.803, 13.718, 14.393], [0.388, 6.471, 14.192], [11.896, 4.315, 0.847], [9.987, 11.285, 4.01], [6.989, 6.795, 7.162], [7.64, 2.826, 1.334], [5.141, 11.548, 10.828], [7.249, 10.249, 13.599], [10.582, 7.124, 12.927], [3.707, 7.262, 9.33], [4.098, 12.182, 0.538], [10.688, 0.687, 3.38], [6.579, 12.965, 6.087], [6.885, 6.692, 11.685], [12.235, 0.197, 9.996], [4.498, 1.418, 2.591]]}}, "run_times": ["melt and quench on a learned NEP in LAMMPS, and an anneal on PET-MAD-S 1.6, 6 runs (100 atoms): 1,119 to 1,469 s each on 4 vCPUs (AMD EPYC).", "r²SCAN+rVV10 relaxation in VASP, 6 runs (100 atoms): 616 to 1,877 s each on 16 vCPUs (AMD EPYC).", "r²SCAN response to a field in VASP, 3 runs (100 atoms): 1,764 to 8,513 s each on 16 vCPUs (AMD EPYC).", "r²SCAN+rVV10 force constants in VASP, 2 runs (100 atoms): 509 to 758 s each on 16 vCPUs (AMD EPYC).", "r²SCAN+rVV10 elastic constants in VASP, 6 runs (100 atoms): 638 to 2,024 s each on 16 vCPUs (AMD EPYC, Intel Xeon).", "HSE06 levels in VASP, 4 runs (100 atoms): 159 to 341 s each on 16 vCPUs (AMD EPYC).", "r²SCAN optical spectrum in VASP, 4 runs (100 atoms): 400 to 593 s each on 16 vCPUs (AMD EPYC, Intel Xeon).", "r²SCAN response to a field in VASP, with no result: 130 s on 16 vCPUs (AMD EPYC)."]}